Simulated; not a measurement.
{"formula": "AgNb(AsO4)2", "space_group": "P-3m1", "property": "electric field gradients and quadrupole couplings", "method": {"name": "r²SCAN", "program": "dft", "known_error": "In our tests on 74 crystals, 83 quadrupole couplings of various elements lay typically 10% from the measured ones, and within 25% four times in five, though small ones can be far off."}, "notes": ["The gradients are for atoms at rest. Vzz is the tensor's principal value of largest size. A coupling is the size of eQVzz/h, for the isotope's tabulated quadrupole moment Q (Stone, IAEA, INDC(NDS)-0833, 2021). A site's number counts its element's sites in the structure's order.", "The remaining notes are on the crystal's structure and ground state.", "r²SCAN puts Cu's and Ag's filled d levels too high, so such a compound's gap is typically 0.8 to 1.5 eV too narrow, and can close."], "values": {"sites": {"Ag": {"Vzz_1e21_V_per_m2": -2.33, "asymmetry": 0.0}, "Nb": {"Vzz_1e21_V_per_m2": 1.27, "asymmetry": 0.0, "isotope": "93Nb", "quadrupole_coupling_size_MHz": 9.83, "highest_NQR_line_MHz": 1.64}, "As": {"Vzz_1e21_V_per_m2": -14.1, "asymmetry": 0.0, "Vzz_axis": "along c (towards a neighbouring O)", "isotope": "75As", "quadrupole_coupling_size_MHz": 106, "highest_NQR_line_MHz": 52.9}, "O1": {"Vzz_1e21_V_per_m2": 15.3, "asymmetry": 0.0, "isotope": "17O", "quadrupole_coupling_size_MHz": 9.46, "highest_NQR_line_MHz": 2.84}, "O2": {"Vzz_1e21_V_per_m2": 12.2, "asymmetry": 0.16, "isotope": "17O", "quadrupole_coupling_size_MHz": 7.56, "highest_NQR_line_MHz": 2.26}}}, "structure": {"cell": {"a": 5.413, "c": 6.581}, "sites": [["Ag", "1a", 0, 0, 0], ["Nb", "1b", 0, 0, 0.5], ["As", "2d", "1/3", "2/3", 0.2162], ["O", "2d", "1/3", "2/3", 0.9692], ["O", "6i", 0.1675, 0.8325, 0.3223]], "relaxed_in": "r²SCAN", "starting_structure": "a calculated one from the Alexandria database"}, "ground_state": {"method": "r²SCAN", "program": "dft", "energy_above_hull_meV_per_atom": 74, "magnetic_order": "none"}, "notes_on_the_results": {"notes": ["By Löwdin's projections, As's p orbital along the axis of Vzz holds 0.65 electrons, and the two across it 0.66 each on average. These counts move charge from anions to cations, so they compare only between sites with like neighbours, and to about 0.03 electron. In our tests an imbalance of under 0.2 electron followed the gradient poorly."]}, "run_times": {"this_property": ["r²SCAN single point with electric field gradients (12 atoms, 288 k-points): 12 s on 4 vCPUs (AMD EPYC).", "r²SCAN single point (12 atoms, 288 k-points): 15 s on 4 vCPUs (AMD EPYC).", "Together these used 1.8 vCPU-minutes."]}}